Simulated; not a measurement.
{"formula": "FeCl2", "space_group": "C2/m", "property": "electronic permittivity and Born charges", "method": {"name": "HSE06 perturbation theory, with the ions held, on the structure from r²SCAN+U+rVV10 (U = 2.5 eV on Fe), in its magnetic order", "program": "dft", "known_error": "In our tests of HSE06 on 15 magnetic insulators, beside four in which it gave no value or didn't finish, the electronic permittivity was typically 6% from the measured one, and no crystal's mean error was much over 10%, except in two compounds of Eu, whose values were 20 and 51% too high, but no tested crystal was made of layers or chains."}, "notes": ["The indices and the reflectance, at normal incidence, hold well below the gap and above the vibrations, and the polarisability is by Clausius and Mossotti's relation. A single permittivity is a mean over directions, and the single index and the reflectance follow from the mean electronic permittivity. The principal indices are listed lowest first, and the birefringence is their spread.", "Tensors have x along a and y in the plane of a and b, and a Born tensor is that of the atom at its site's listed position, with a row for each direction of the field.", "The structure's stability wasn't tested in HSE06.", "The remaining notes are on the crystal's structure and ground state.", "In our tests on five chlorides and bromides, the gap in r²SCAN with a U was up to 1.5 eV too narrow.", "r²SCAN+U+rVV10 can choose the wrong magnetic order, or give one to a crystal that really has none.", "With a U, an order of the d orbitals can distort a crystal far more than it really does."], "caution": "The crystal's structure or ground state is in some doubt; see the notes after the results.", "values": {"electronic_permittivity": 3.36, "refractive_index": 1.83, "principal_refractive_indices": [1.707, 1.881, 1.904], "birefringence": 0.197, "reflectance_below_the_gap": 0.086, "electronic_polarisability_Å3_per_formula_unit": 6.79, "electronic_permittivity_tensor": [[3.54, 0, 0.01], [0, 3.62, 0], [0.01, 0, 2.91]], "born_charges_e": [{"site": "Fe", "mean": 2.11, "tensor": [[2.36, 0, 0.08], [0, 2.6, 0], [0.04, 0, 1.39]]}, {"site": "Cl", "mean": -1.06, "tensor": [[-1.18, 0, -0.04], [0, -1.3, 0], [-0.02, 0, -0.69]]}]}, "measured": ["Measured on FeCl2 (lawrencite, R-3m): refractive index 1.57 (at 589 nm).", "Measured on FeCl2 (R-3m): refractive index 1.567 (at 589 nm, 298 K)."], "structure": {"cell": {"a": 6.283, "b": 3.543, "c": 5.809, "beta": 90.01}, "sites": [["Fe", "2a", 0, 0, 0], ["Cl", "4i", 0.3343, 0, 0.7622]], "relaxed_in": "r²SCAN+U+rVV10 (U = 2.5 eV on Fe)", "starting_structure": "a calculated one from the Materials Project"}, "ground_state": {"method": "r²SCAN+U+rVV10", "program": "dft", "energy_above_hull_meV_per_atom": 0, "magnetic_order": "antiferromagnetic"}, "notes_on_the_results": {"notes": ["Light that passes straight through the layers has indices of 1.880 and 1.904, which differ by 0.023.", "The remaining notes are on the crystal's structure and ground state.", "The crystal's relaxation began in space group P-3m1 with 3 atoms in the primitive cell, and didn't keep that symmetry.", "Learned potentials relaxed some other structures of this formula and put them higher, and DFT didn't calculate them, so one may still be lower."]}, "run_times": {"this_property": ["HSE06 single point (6 atoms, 30 k-points, spin-polarised): 57 s on 16 vCPUs (Intel Xeon).", "HSE06 DFPT permittivity and Born charges with their ground state (6 atoms, 30 k-points, further k-points of its own for the field's response, spin-polarised): 95 s on 16 vCPUs (Intel Xeon).", "Together these used 41 vCPU-minutes."]}}